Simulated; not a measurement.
{"formula": "V5Mo4Mn", "space_group": "P4/mmm", "property": "Bader charges", "method": {"name": "r²SCAN, with Bader's analysis of the density", "program": "our DFT code", "known_error": "In our tests on over 100 crystals, our DFT code's and VASP's mean charges of an element differed by 0.01 e in the median, and by about 0.3 e at most, in perchlorates, where our DFT code's match a calculation with all the electrons."}, "notes": ["A Bader charge is not an oxidation state: in a salt it's usually smaller, and in an alloy it also counts how the atoms share the space.", "Our own script averages the atoms' charges, and gives any maximum of the density on a bond between two like atoms of a non-metal or metalloid to those atoms.", "Electrons between the atoms, as in an electride, count as an atom's unless the density has a maximum there.", "The remaining notes are on the crystal's structure and ground state.", "r²SCAN can give a metal moments that are too large, or that the real one lacks, and can choose the wrong order."], "structure": {"cell": {"a": 3.05, "c": 15.211}, "sites": [["V", "1a", 0, 0, 0], ["V", "2g", 0, 0, 0.2016], ["V", "2g", 0, 0, 0.4015], ["Mo", "2h", 0.5, 0.5, 0.1007], ["Mo", "2h", 0.5, 0.5, 0.3024], ["Mn", "1d", 0.5, 0.5, 0.5]], "relaxed_in": "r²SCAN", "starting_structure": "a calculated one from the Alexandria database"}, "values": {"mean_charges_e": {"V": 0.63, "Mo": -0.66, "Mn": -0.49}, "mean_basin_volumes_Å3": {"V": 11.0, "Mo": 17.9, "Mn": 15.1}}, "ground_state": {"method": "r²SCAN", "program": "our DFT code", "energy_above_hull_meV_per_atom": 22, "magnetic_order": "ferrimagnetic"}, "run_times": {"this_property": ["Our DFT code, r²SCAN single point with Bader charges (10 atoms, 676 k-points, spin-polarised): 33 s on 16 vCPUs (AMD EPYC)."]}}